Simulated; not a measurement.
{"formula": "Ni3Sn(PO4)4", "space_group": "Pm", "property": "surface energy and band edges", "of": {"face": "(1 0 -1)", "terminations": ["2 O, with O at 0.42 Å beneath it as cut", "2 O, with NiO at 0.59 Å beneath it as cut"]}, "method": {"name": "r²SCAN on a slab", "program": "dft"}, "notes": ["The cut breaks 8.1 Ni–O (1.85 to 2.22 Å) and 1.6 Sn–O (2.00 Å) bonds per nm², for the two new faces together.", "The slab's two sides differ, so its energy and stress are their means, and any pair of numbers is in the order of the terminations.", "The slab is bare and stoichiometric. A learned potential (PET-OMat) chose its cut.", "The values leave out spin–orbit coupling.", "The remaining notes are on the crystal's structure and ground state.", "r²SCAN can choose the wrong magnetic order, or give one to a crystal that really has none."], "caution": "Some of these results are doubtful; see the notes after them.", "structure": {"cell": {"a": 4.738, "b": 5.725, "c": 9.668, "beta": 90.48}, "sites": [["Ni", "1a", 0, 0, 0], ["Ni", "1a", 0.367, 0, 0.5003], ["Ni", "1b", 0.5069, 0.5, 0.9523], ["Sn", "1b", 0.8703, 0.5, 0.4492], ["P", "1a", 0.5422, 0, 0.8229], ["P", "1a", 0.8184, 0, 0.3069], ["P", "1b", 0.0516, 0.5, 0.1258], ["P", "1b", 0.311, 0.5, 0.6452], ["O", "1a", 0.1285, 0, 0.3371], ["O", "1a", 0.2215, 0, 0.8432], ["O", "1a", 0.5893, 0, 0.6687], ["O", "1a", 0.7543, 0, 0.1531], ["O", "1b", 0.1161, 0.5, 0.2822], ["O", "1b", 0.2611, 0.5, 0.7991], ["O", "1b", 0.6254, 0.5, 0.6162], ["O", "1b", 0.7304, 0.5, 0.1112], ["O", "2c", 0.1569, 0.2934, 0.568], ["O", "2c", 0.2015, 0.2888, 0.0577], ["O", "2c", 0.6614, 0.2086, 0.3819], ["O", "2c", 0.698, 0.2099, 0.8946]], "relaxed_in": "r²SCAN", "starting_structure": "a calculated one from the Alexandria database", "slab": {"atoms": 240, "thickness_A": 21.3, "surface_cell": {"a": 10.73, "b": 11.45, "gamma": 89.9}}}, "values": {"mean_surface_energy_J_per_m2": null, "ionisation_energy_eV": null, "electron_affinity_eV": null}, "ground_state": {"method": "r²SCAN", "program": "dft", "energy_above_hull_meV_per_atom": 72, "magnetic_order": "antiferromagnetic"}, "notes_on_the_results": {"notes": ["As cut, the slab has an electric field inside, from a polar cut or from charge that passes between its sides, and it wasn't relaxed. Another termination of this face needn't have one. Such a field tilts a slab's levels, and makes its energy depend on its thickness. So its figures are unreliable, and none is given as a value.", "In r²SCAN+U (U = 2.4 eV on Ni) the crystal is a metal. Here it's relaxed and cut without the U, which our slabs keep only for closed shells, or for magnets with a clear gap. The slab's d or f electrons may still have settled in other orbitals than the crystal's, which isn't checked directly.", "The remaining notes are on the crystal's structure and ground state.", "In its magnetic order, a distortion strains the crystal by up to 0.3% and shifts atoms by up to 0.07 Å, which is averaged out in the structure that is given.", "Without a U, the gap in r²SCAN of a compound with moments on an open d shell can be several times too narrow."], "on_the_method": {"known_error": "None applies, since it gives no value."}}, "run_times": {"this_property": ["The learned potential PET-OMat, first guess at the structure, which DFT may not use (48 atoms): 18 s on 4 vCPUs (Intel Xeon).", "The learned potential PET-OMat, screening and relaxations of candidate slabs, 5 runs: from 12 s (at most 96 atoms) to 23 min (at most 200 atoms, 10 faces) on 16 vCPUs (AMD EPYC), summing to 42 min.", "r²SCAN single point, 20 runs (spin-polarised): from 64 s (48 atoms, 4×4×4 k-mesh) to 33 min (144 atoms, 36 k-points, cell with vacuum) on 16 vCPUs, summing to 3.2 h.", "r²SCAN single point, 4 runs (spin-polarised, cell with vacuum): from 19 min (144 atoms, 64 k-points) to 76 min (240 atoms, 30 k-points) on 32 vCPUs, summing to 2.8 h.", "r²SCAN relaxation in a fixed cell, 8 runs (spin-polarised, cell with vacuum): from 4.7 min (96 atoms, 16 k-points, 4 steps) to 19 min (144 atoms, 25 k-points, 8 steps) on 16 vCPUs, summing to 82 min.", "r²SCAN relaxation in a fixed cell (240 atoms, 16 k-points, spin-polarised, cell with vacuum, 5 steps): 11 min on 32 vCPUs (AMD EPYC).", "r²SCAN single point with band energies, 3 runs (spin-polarised): from 24 s (48 atoms, 18 k-points, bands at 1 k-point) to 18 min (144 atoms, 36 k-points, bands at 14 k-points, cell with vacuum) on 16 vCPUs (AMD EPYC), summing to 20 min.", "r²SCAN single point with band energies, 2 runs (spin-polarised, cell with vacuum): 14 min (144 atoms, 64 k-points, bands at 20 k-points) and 30 min (240 atoms, 30 k-points, bands at 14 k-points) on 32 vCPUs.", "HSE06 single point with band energies (48 atoms, 18 k-points, bands at 3 k-points, spin-polarised): 2.4 min on 32 vCPUs (AMD EPYC).", "HSE06 single point, 3 runs (spin-polarised, cell with vacuum): from 11 min (144 atoms, 4 k-points) to 56 min (96 atoms, 6 k-points) on 16 vCPUs (AMD EPYC), summing to 96 min.", "Together these used 238 vCPU-hours.", "These runs were for 5 cuts of its faces together."]}}